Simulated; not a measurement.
{"formula": "AcGaZrO5", "space_group": "C2/c", "property": "refractive index and optical absorption", "method": {"name": "r²SCAN by independent particles, moved to HSE06's gap, without excitons, local fields, phonons or spin–orbit coupling", "program": "dft", "known_error": "In our tests on 54 crystals with direct gaps over 1.2 eV, it missed the refractive index measured below the gap by 3% on average, while Abbe numbers were about a quarter too high, and absorption near the edge was often only half the measured."}, "notes": ["The remaining notes are on the crystal's structure and ground state.", "The gap in r²SCAN is typically 20 to 30% too narrow, by our tests."], "caution": "Some of these results are doubtful; see the notes after them.", "structure": {"cell": {"a": 6.951, "b": 9.544, "c": 7.52, "beta": 111.51}, "sites": [["Ga", "4e", 0, 0.3174, 0.25], ["Ac", "4e", 0, 0.6657, 0.25], ["Zr", "4a", 0, 0, 0], ["O", "4e", 0, 0.9215, 0.25], ["O", "8f", 0.1053, 0.2056, 0.1065], ["O", "8f", 0.1848, 0.4395, 0.4214]], "relaxed_in": "r²SCAN", "starting_structure": "a calculated one from the Alexandria database"}, "values": {"refractive_index_at_long_wavelengths": 1.93, "electronic_permittivity": 3.72, "refractive_index_at_589_nm": 1.96, "refractive_index_at_589_nm_by_polarisation": {"at 14° from a": 1.94, "at 35° from c": 1.97, "along b": 1.98}, "birefringence_at_long_wavelengths": 0.036, "birefringence_at_589_nm": 0.036, "abbe_number": 43, "onset_of_direct_absorption_at_1_per_μm_eV": 5.72, "onset_above_band_gap_eV": 0.13, "onset_of_direct_absorption_at_10_per_μm_eV": 6.49, "direct_absorption_at_589_nm_per_μm": 0, "efficiency_of_an_ideal_solar_cell_0.5_μm_thick_by_direct_absorption_percent": 0.0}, "ground_state": {"method": "r²SCAN", "program": "dft", "energy_above_hull_meV_per_atom": 20, "magnetic_order": "none"}, "notes_on_the_results": {"notes": ["Every transition is moved up by 1.03 eV, which makes the least direct gap 5.68 eV, as in HSE06. The band gap in HSE06 is 5.59 eV, and without phonons nothing is absorbed between the two.", "The transition across r²SCAN's least direct gap, at Γ, is allowed: its Kane energy 2|p|²/m is 2.63 eV, as a mean over polarisations. That is summed over the 3 transitions within about 0.03 eV of the lowest. Another strong transition lies only 0.05 eV higher, and isn't counted.", "The polarisations' onsets lie close together: their spread, from where one reaches 1 per μm to where all do, is 0.04 eV.", "Up to 13 eV, the mean ε₂, smoothed by 0.1 eV, has peaks of 6.1 at 7.2 eV and 4.4 at 10.7 eV.", "Spin–orbit coupling, which is left out, narrows the least direct gap by 0.12 eV, and may move the onsets by as much.", "The onsets share the error of HSE06's gap. In our tests on crystals other than halides to which it gave 4 to 6 eV, HSE06 missed 14 measured band gaps by 0.4 eV on average, nearly always too narrow, and 28 edges of absorption by as much, either way."]}, "run_times": {"this_property": ["HSE06 single point with band energies (16 atoms, 24 k-points, bands at 4 k-points): 31 s on 16 vCPUs (Intel Xeon).", "r²SCAN single point with independent-particle optics, 2 runs (16 atoms, 84 k-points): 55 s (1 k-point for the optics, 66 empty bands) and 14 min (84 empty bands, k·p interpolation between the k-points) on 4 vCPUs (Intel Xeon).", "Together these used 68 vCPU-minutes."]}}